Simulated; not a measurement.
{"material": "amorphous Ta₀.₈La₀.₂O₂.₃ on InAs", "family": "amorphous insulators on silicon, germanium and other cubic channels", "design": {"channel": "InAs", "host": "Ta", "guest": "La", "share": 0.2, "nitrogen": 0}, "what": "one periodic stack of amorphous Ta₀.₈La₀.₂O₂.₃ and InAs(001), with two interfaces", "formula": "In48La9Ta35As40O113", "method": "A stack is periodic, with two abrupt interfaces on InAs(001), and has no native oxide, interlayer, hydrogen or fixed charge. Both of the channel's faces end in In. The insulator has just enough extra anions to take the electrons of the faces' cut bonds. The insulator was melted and quenched between the faces by the learned potential PET-MAD, with every mass set to 25 u, under restraints that keep the channel whole, its back bonds free of anions, the anions apart and the film unpolarised. Then r²SCAN relaxed it for up to about eight steps at one k-point, with the channel's inner planes held, and lined up the two sides by the potentials at their atoms. The insulator's edges are medians over 6 cells of the glass alone, which PET-MAD quenched and r²SCAN relaxed. They are from PBE0 with 1/ε∞ of exact exchange, in one snapshot of PET-MAD's zero-point and 300 K vibrations. The channel's edges are HSE06's at r²SCAN's lattice, with the valence edge raised as spin–orbit coupling raises r²SCAN's. The code is our DFT code, but for the channel's lattice and spin–orbit shift and the glass's ε∞, which are VASP's.", "check_against_measurements": {"summary": "This method failed its check, against internal photoemission from one group on 12 channels and photoemission from seven groups on silicon. Between channels, a change in the insulator's conduction edge over the channel's valence edge was 0.68 eV off (root mean square), where 0.5 was allowed and predicting no change gives 0.70. A change of insulator was 0.69 eV off for electrons, against 0.64, and 0.87 for holes, against 0.92. Without silica, both were about twice as far off as predicting no change. Against internal photoemission, the conduction edges of insulators other than silica lay 0.5 eV too low on silicon, on average, and 0.5 eV too high on germanium. Barriers for holes were 0.7 eV too high on average, and Al₂O₃'s and HfO₂'s on silicon 0.9 to 2.3 eV too high. Nine of the alloy channels weren't compared, SiGe among them. The channel's gap, which the barrier for electrons subtracts, is unchecked, as are the density, the permittivity and the bonds.", "properties": {}}, "caveats": ["The potential feels no long-range field, and it sets where the ions near the interface end up, and so the interface's dipole. Melting eight pairs again in r²SCAN moved their mean barriers by up to 0.7 eV, and the standard errors leave that out.", "A stack has a gap if r²SCAN gives it over 0.3 eV at its one k-point. The others are averaged in, and the mean is unsound if they are the majority.", "By our own rule, a cell is partly crystallised if its cations' strongest Bragg peak is over half a perfect crystal's. Glassy ones have 0.15 to 0.4 of it, and some lie between.", "The hybrid's gaps of these glasses can miss those of real films by about 2 eV either way. Silica's is 9.9 eV against a measured 8.9 (Afanas'ev and Stesmans, 2000)."], "this_stack": {"electron_barrier_ev": 2.68, "hole_barrier_ev": 2.773, "r2scan_gap_at_one_k_point_ev": 1.163}, "mean_of_all_stacks": {"electron_barrier_ev": 2.862, "hole_barrier_ev": 2.591, "percent_with_a_gap": 100.0}, "partly_crystallised": false, "strongest_bragg_peak_of_the_cations": 0.213, "mean_atom_of_the_channel_faces": {"bonds_to_insulator_anions": 2.5, "bonds_to_insulator_cations": 0.0, "bonds_along_the_face": 0.0, "share_with_under_four_bonds": 0.0}, "largest_force_left_ev_angstrom": 0.236, "quench_ps": 14.1, "structure_from_learned_potential": {"lattice_angstrom": [[12.219, 0.0, 0.0], [0.0, 12.219, 0.0], [0.0, 0.0, 33.229]], "sites_fractional": [["In", 0.0158, 0.0109, 0.475], ["In", 0.2482, 0.248, 0.4524], ["In", 0.0155, 0.5197, 0.4632], ["In", 0.2505, 0.7598, 0.4577], ["In", 0.468, 0.9622, 0.468], ["In", 0.7763, 0.2744, 0.4513], ["In", 0.5515, 0.5228, 0.4691], ["In", 0.7501, 0.7508, 0.4492], ["As", 0.131, 0.3897, 0.4122], ["As", 0.3799, 0.1125, 0.4152], ["As", 0.1213, 0.8884, 0.4157], ["As", 0.3856, 0.6192, 0.4211], ["As", 0.6346, 0.3935, 0.4116], ["As", 0.8868, 0.1183, 0.4151], ["As", 0.6191, 0.8873, 0.4138], ["As", 0.8838, 0.6224, 0.4109], ["In", 0.0049, 0.2529, 0.3689], ["In", 0.2505, 0.0012, 0.3673], ["In", 0.0041, 0.7578, 0.368], ["In", 0.262, 0.507, 0.3681], ["In", 0.5015, 0.2514, 0.37], ["In", 0.7536, 0.0043, 0.368], ["In", 0.5003, 0.7492, 0.3699], ["In", 0.7575, 0.5076, 0.3642], ["As", 0.125, 0.125, 0.3217], ["As", 0.375, 0.375, 0.3217], ["As", 0.125, 0.625, 0.3217], ["As", 0.375, 0.875, 0.3217], ["As", 0.625, 0.125, 0.3217], ["As", 0.875, 0.375, 0.3217], ["As", 0.625, 0.625, 0.3217], ["As", 0.875, 0.875, 0.3217], ["In", 0.0, 0.0, 0.2758], ["In", 0.25, 0.25, 0.2758], ["In", 0.0, 0.5, 0.2758], ["In", 0.25, 0.75, 0.2758], ["In", 0.5, 0.0, 0.2758], ["In", 0.75, 0.25, 0.2758], ["In", 0.5, 0.5, 0.2758], ["In", 0.75, 0.75, 0.2758], ["As", 0.125, 0.375, 0.2298], ["As", 0.375, 0.125, 0.2298], ["As", 0.125, 0.875, 0.2298], ["As", 0.375, 0.625, 0.2298], ["As", 0.625, 0.375, 0.2298], ["As", 0.875, 0.125, 0.2298], ["As", 0.625, 0.875, 0.2298], ["As", 0.875, 0.625, 0.2298], ["In", 0.0, 0.25, 0.1839], ["In", 0.25, 0.0, 0.1839], ["In", 0.0, 0.75, 0.1839], ["In", 0.25, 0.5, 0.1839], ["In", 0.5, 0.25, 0.1839], ["In", 0.75, 0.0, 0.1839], ["In", 0.5, 0.75, 0.1839], ["In", 0.75, 0.5, 0.1839], ["As", 0.125, 0.125, 0.1379], ["As", 0.375, 0.375, 0.1379], ["As", 0.125, 0.625, 0.1379], ["As", 0.375, 0.875, 0.1379], ["As", 0.625, 0.125, 0.1379], ["As", 0.875, 0.375, 0.1379], ["As", 0.625, 0.625, 0.1379], ["As", 0.875, 0.875, 0.1379], ["In", 0.9969, 0.0022, 0.0932], ["In", 0.2451, 0.2558, 0.0915], ["In", 0.008, 0.4975, 0.0905], ["In", 0.2503, 0.7484, 0.0903], ["In", 0.497, 0.9993, 0.0928], ["In", 0.7587, 0.2426, 0.0945], ["In", 0.5079, 0.4943, 0.0923], ["In", 0.7393, 0.758, 0.0943], ["As", 0.1257, 0.3709, 0.0406], ["As", 0.3689, 0.1234, 0.0461], ["As", 0.1115, 0.8729, 0.0452], ["As", 0.3851, 0.6199, 0.0459], ["As", 0.6434, 0.3698, 0.0482], ["As", 0.8895, 0.1378, 0.0462], ["As", 0.608, 0.8669, 0.047], ["As", 0.8692, 0.6326, 0.0523], ["In", 0.9856, 0.2689, 0.9834], ["In", 0.2007, 0.0361, 0.0072], ["In", 0.9622, 0.7653, 0.0009], ["In", 0.2901, 0.4698, 0.0006], ["In", 0.5183, 0.2348, 0.0072], ["In", 0.7468, 0.0047, 0.0162], ["In", 0.4961, 0.7317, 0.9903], ["In", 0.7826, 0.492, 0.0041], ["O", 0.7464, 0.723, 0.5563], ["O", 0.9251, 0.0622, 0.749], ["O", 0.5725, 0.8904, 0.5143], ["Ta", 0.6051, 0.7564, 0.5401], ["O", 0.8105, 0.6545, 0.6294], ["O", 0.3672, 0.8196, 0.9681], ["O", 0.7093, 0.99, 0.7439], ["Ta", 0.9987, 0.753, 0.5124], ["O", 0.4431, 0.9448, 0.9017], ["O", 0.9221, 0.4328, 0.9743], ["O", 0.2764, 0.6103, 0.5681], ["O", 0.1724, 0.2407, 0.84], ["O", 0.217, 0.7559, 0.9051], ["O", 0.2471, 0.0624, 0.6676], ["O", 0.2871, 0.7685, 0.7028], ["Ta", 0.3013, 0.8727, 0.9223], ["O", 0.7747, 0.2018, 0.8773], ["O", 0.5321, 0.752, 0.8103], ["Ta", 0.5633, 0.4168, 0.728], ["O", 0.1073, 0.6659, 0.4839], ["Ta", 0.2186, 0.7857, 0.757], ["Ta", 0.746, 0.8478, 0.9311], ["O", 0.2616, 0.6311, 0.7666], ["Ta", 0.0329, 0.2372, 0.6278], ["Ta", 0.5643, 0.0035, 0.5662], ["O", 0.6656, 0.5391, 0.9627], ["O", 0.7721, 0.0075, 0.9103], ["O", 0.511, 0.9603, 0.7283], ["O", 0.0643, 0.0107, 0.8079], ["O", 0.5012, 0.1165, 0.6801], ["O", 0.884, 0.813, 0.4833], ["O", 0.8202, 0.7253, 0.9188], ["O", 0.3565, 0.2344, 0.6383], ["Ta", 0.4364, 0.9971, 0.7758], ["O", 0.8241, 0.9953, 0.8205], ["O", 0.9682, 0.7413, 0.5689], ["O", 0.9463, 0.1878, 0.8331], ["O", 0.5995, 0.2683, 0.7275], ["Ta", 0.0126, 0.1469, 0.7838], ["O", 0.3209, 0.0923, 0.7678], ["O", 0.4005, 0.5523, 0.8231], ["Ta", 0.3106, 0.3642, 0.6619], ["Ta", 0.6059, 0.1071, 0.7217], ["O", 0.0008, 0.0324, 0.8856], ["O", 0.6671, 0.7986, 0.6785], ["O", 0.5752, 0.1492, 0.8947], ["O", 0.517, 0.475, 0.5985], ["Ta", 0.5349, 0.5923, 0.7996], ["Ta", 0.8102, 0.7709, 0.6685], ["O", 0.9205, 0.5937, 0.5187], ["O", 0.5262, 0.4536, 0.8904], ["O", 0.6609, 0.5809, 0.8314], ["Ta", 0.5419, 0.4634, 0.9452], ["O", 0.9614, 0.5231, 0.6005], ["Ta", 0.4056, 0.5915, 0.5969], ["O", 0.4281, 0.6828, 0.6388], ["O", 0.7257, 0.1389, 0.6839], ["O", 0.6468, 0.3223, 0.9401], ["Ta", 0.0421, 0.5023, 0.9409], ["O", 0.1383, 0.8626, 0.6387], ["O", 0.577, 0.4112, 0.5189], ["Ta", 0.7411, 0.1936, 0.6308], ["Ta", 0.2536, 0.499, 0.7946], ["O", 0.3878, 0.9195, 0.6609], ["O", 0.0203, 0.6366, 0.9671], ["O", 0.1635, 0.9164, 0.7295], ["Ta", 0.5082, 0.2404, 0.5114], ["O", 0.004, 0.5474, 0.8901], ["Ta", 0.2308, 0.9057, 0.6777], ["La", 0.1534, 0.1483, 0.9098], ["La", 0.8299, 0.4723, 0.6601], ["O", 0.3576, 0.8602, 0.7722], ["O", 0.9602, 0.2906, 0.7648], ["O", 0.7029, 0.0365, 0.5365], ["O", 0.8633, 0.2148, 0.5042], ["O", 0.942, 0.0352, 0.5327], ["O", 0.3503, 0.8606, 0.4874], ["O", 0.0718, 0.7232, 0.7436], ["O", 0.8692, 0.8761, 0.6367], ["O", 0.4364, 0.407, 0.6929], ["O", 0.878, 0.2825, 0.6396], ["Ta", 0.3884, 0.0767, 0.6448], ["O", 0.6191, 0.8073, 0.9556], ["Ta", 0.9279, 0.6922, 0.7536], ["O", 0.5715, 0.4292, 0.7863], ["O", 0.423, 0.0372, 0.5921], ["O", 0.6372, 0.1149, 0.9791], ["O", 0.202, 0.5061, 0.9468], ["O", 0.6274, 0.2198, 0.4787], ["O", 0.1947, 0.5072, 0.8449], ["Ta", 0.837, 0.9396, 0.7629], ["O", 0.2165, 0.3679, 0.7057], ["O", 0.1101, 0.1543, 0.9767], ["O", 0.3481, 0.1543, 0.9178], ["La", 0.0053, 0.9342, 0.594], ["O", 0.4385, 0.3744, 0.9775], ["O", 0.079, 0.1022, 0.6158], ["O", 0.4862, 0.0833, 0.5187], ["O", 0.0463, 0.2341, 0.6863], ["O", 0.1476, 0.2012, 0.7625], ["O", 0.8343, 0.4457, 0.8532], ["O", 0.6652, 0.3325, 0.6329], ["O", 0.7422, 0.2548, 0.5694], ["O", 0.7469, 0.4923, 0.5743], ["O", 0.8548, 0.0982, 0.6036], ["Ta", 0.8568, 0.6082, 0.5714], ["O", 0.8502, 0.7916, 0.7902], ["O", 0.3764, 0.293, 0.491], ["O", 0.6296, 0.6724, 0.4886], ["Ta", 0.0641, 0.3472, 0.725], ["Ta", 0.6259, 0.3849, 0.5762], ["La", 0.6724, 0.3803, 0.8494], ["Ta", 0.0081, 0.2919, 0.5109], ["O", 0.0544, 0.3401, 0.922], ["O", 0.9875, 0.4519, 0.6994], ["Ta", 0.4416, 0.0955, 0.8818], ["O", 0.2149, 0.9742, 0.9496], ["O", 0.8364, 0.8815, 0.9785], ["O", 0.6835, 0.4725, 0.7049], ["O", 0.4951, 0.6608, 0.5555], ["O", 0.1541, 0.3365, 0.6261], ["Ta", 0.8618, 0.0723, 0.8667], ["O", 0.0985, 0.4182, 0.514], ["Ta", 0.0984, 0.9043, 0.8478], ["O", 0.8798, 0.8461, 0.7192], ["O", 0.8572, 0.6424, 0.7064], ["O", 0.3307, 0.3589, 0.7851], ["O", 0.9861, 0.8147, 0.8623], ["La", 0.3138, 0.5951, 0.8948], ["O", 0.1001, 0.1843, 0.4868], ["O", 0.6334, 0.0879, 0.6082], ["O", 0.5263, 0.2605, 0.5674], ["O", 0.4856, 0.9736, 0.8312], ["O", 0.0808, 0.8793, 0.5186], ["La", 0.4856, 0.7706, 0.6965], ["O", 0.1233, 0.4351, 0.7745], ["O", 0.4466, 0.5861, 0.9516], ["La", 0.1389, 0.4864, 0.5792], ["O", 0.9195, 0.3779, 0.473], ["La", 0.8524, 0.657, 0.8541], ["O", 0.5481, 0.1154, 0.7749], ["Ta", 0.5236, 0.8353, 0.8581], ["Ta", 0.709, 0.1844, 0.9333], ["O", 0.3878, 0.1746, 0.8361], ["O", 0.666, 0.8353, 0.8755], ["Ta", 0.2756, 0.2219, 0.7998], ["O", 0.225, 0.967, 0.8743], ["La", 0.0093, 0.3965, 0.8425], ["O", 0.3072, 0.4826, 0.6268], ["O", 0.431, 0.7444, 0.8856], ["O", 0.5228, 0.5949, 0.7428], ["O", 0.5813, 0.8623, 0.5869], ["Ta", 0.8194, 0.1239, 0.548], ["O", 0.0, 0.2784, 0.5677], ["O", 0.9346, 0.5863, 0.7926], ["O", 0.8459, 0.1998, 0.955], ["O", 0.1704, 0.8099, 0.8118]]}, "structure_after_r2scan": {"lattice_angstrom": [[12.219, 0.0, 0.0], [0.0, 12.219, 0.0], [0.0, 0.0, 33.229]], "sites_fractional": [["In", 0.0139, 0.0077, 0.4749], ["In", 0.2459, 0.2482, 0.4517], ["In", 0.0128, 0.5191, 0.4632], ["In", 0.2459, 0.7587, 0.4569], ["In", 0.4609, 0.963, 0.4675], ["In", 0.7754, 0.2759, 0.4515], ["In", 0.5483, 0.5224, 0.4686], ["In", 0.7469, 0.751, 0.4491], ["As", 0.1294, 0.3898, 0.4116], ["As", 0.3775, 0.1134, 0.4145], ["As", 0.1169, 0.888, 0.4151], ["As", 0.3845, 0.6194, 0.4215], ["As", 0.6313, 0.3926, 0.4119], ["As", 0.886, 0.1179, 0.4159], ["As", 0.6171, 0.8893, 0.4142], ["As", 0.8798, 0.6217, 0.4111], ["In", 0.0034, 0.2515, 0.3693], ["In", 0.2484, 0.9994, 0.3673], ["In", 0.0015, 0.7557, 0.3681], ["In", 0.2619, 0.5072, 0.3683], ["In", 0.5007, 0.251, 0.37], ["In", 0.7535, 0.0041, 0.3685], ["In", 0.5006, 0.7498, 0.3703], ["In", 0.7552, 0.5055, 0.3645], ["As", 0.125, 0.125, 0.3217], ["As", 0.375, 0.375, 0.3217], ["As", 0.125, 0.625, 0.3217], ["As", 0.375, 0.875, 0.3217], ["As", 0.625, 0.125, 0.3217], ["As", 0.875, 0.375, 0.3217], ["As", 0.625, 0.625, 0.3217], ["As", 0.875, 0.875, 0.3217], ["In", 0.0, 0.0, 0.2758], ["In", 0.25, 0.25, 0.2758], ["In", 0.0, 0.5, 0.2758], ["In", 0.25, 0.75, 0.2758], ["In", 0.5, 0.0, 0.2758], ["In", 0.75, 0.25, 0.2758], ["In", 0.5, 0.5, 0.2758], ["In", 0.75, 0.75, 0.2758], ["As", 0.125, 0.375, 0.2298], ["As", 0.375, 0.125, 0.2298], ["As", 0.125, 0.875, 0.2298], ["As", 0.375, 0.625, 0.2298], ["As", 0.625, 0.375, 0.2298], ["As", 0.875, 0.125, 0.2298], ["As", 0.625, 0.875, 0.2298], ["As", 0.875, 0.625, 0.2298], ["In", 0.0, 0.25, 0.1839], ["In", 0.25, 0.0, 0.1839], ["In", 0.0, 0.75, 0.1839], ["In", 0.25, 0.5, 0.1839], ["In", 0.5, 0.25, 0.1839], ["In", 0.75, 0.0, 0.1839], ["In", 0.5, 0.75, 0.1839], ["In", 0.75, 0.5, 0.1839], ["As", 0.125, 0.125, 0.1379], ["As", 0.375, 0.375, 0.1379], ["As", 0.125, 0.625, 0.1379], ["As", 0.375, 0.875, 0.1379], ["As", 0.625, 0.125, 0.1379], ["As", 0.875, 0.375, 0.1379], ["As", 0.625, 0.625, 0.1379], ["As", 0.875, 0.875, 0.1379], ["In", 0.9983, 0.0, 0.0918], ["In", 0.2454, 0.2555, 0.0912], ["In", 0.0105, 0.4936, 0.0894], ["In", 0.2502, 0.7478, 0.0901], ["In", 0.4993, 0.9965, 0.0929], ["In", 0.7598, 0.2418, 0.0935], ["In", 0.5087, 0.4926, 0.0919], ["In", 0.7399, 0.7569, 0.093], ["As", 0.1218, 0.3619, 0.0384], ["As", 0.3663, 0.1185, 0.0467], ["As", 0.1097, 0.867, 0.0431], ["As", 0.3793, 0.6123, 0.0459], ["As", 0.6418, 0.3663, 0.0463], ["As", 0.8882, 0.1353, 0.0436], ["As", 0.6044, 0.8631, 0.0454], ["As", 0.8687, 0.6265, 0.0507], ["In", 0.9751, 0.2526, 0.9772], ["In", 0.1979, 0.0349, 0.0067], ["In", 0.9622, 0.7549, 0.9982], ["In", 0.2886, 0.4604, 0.9988], ["In", 0.5172, 0.224, 0.0077], ["In", 0.7456, 0.9992, 0.0148], ["In", 0.489, 0.7183, 0.9904], ["In", 0.7834, 0.4855, 0.0018], ["O", 0.739, 0.7159, 0.5559], ["O", 0.9536, 0.034, 0.7608], ["O", 0.559, 0.8864, 0.5141], ["Ta", 0.598, 0.7527, 0.5398], ["O", 0.8093, 0.6513, 0.6297], ["O", 0.3541, 0.7879, 0.9629], ["O", 0.7286, 0.0035, 0.7459], ["Ta", 0.9949, 0.7523, 0.5121], ["O", 0.4556, 0.9304, 0.9054], ["O", 0.9217, 0.4211, 0.9718], ["O", 0.2723, 0.6023, 0.568], ["O", 0.1676, 0.2188, 0.8319], ["O", 0.1828, 0.7931, 0.8971], ["O", 0.2392, 0.0504, 0.6663], ["O", 0.2737, 0.7532, 0.7013], ["Ta", 0.3057, 0.8702, 0.9201], ["O", 0.7591, 0.1735, 0.871], ["O", 0.5277, 0.7378, 0.8116], ["Ta", 0.5582, 0.4093, 0.7267], ["O", 0.1035, 0.6669, 0.4829], ["Ta", 0.2164, 0.7756, 0.7571], ["Ta", 0.7418, 0.8315, 0.9318], ["O", 0.2569, 0.619, 0.7666], ["Ta", 0.0295, 0.2317, 0.628], ["Ta", 0.5584, 0.9996, 0.5649], ["O", 0.6703, 0.5202, 0.9572], ["O", 0.7632, 0.9882, 0.9112], ["O", 0.5321, 0.9458, 0.7289], ["O", 0.1006, 0.0024, 0.8192], ["O", 0.5004, 0.1015, 0.6811], ["O", 0.8825, 0.8133, 0.4822], ["O", 0.8313, 0.721, 0.9175], ["O", 0.3504, 0.225, 0.6427], ["Ta", 0.4454, 0.9828, 0.7739], ["O", 0.8307, 0.9725, 0.8252], ["O", 0.9594, 0.7429, 0.5686], ["O", 0.9623, 0.1649, 0.8444], ["O", 0.5965, 0.2605, 0.7262], ["Ta", 0.0414, 0.1274, 0.7943], ["O", 0.3341, 0.0818, 0.762], ["O", 0.3986, 0.5391, 0.8218], ["Ta", 0.3007, 0.3571, 0.663], ["Ta", 0.6112, 0.1003, 0.7213], ["O", 0.001, 0.9854, 0.8889], ["O", 0.6638, 0.7862, 0.6805], ["O", 0.5612, 0.1226, 0.8948], ["O", 0.5174, 0.4751, 0.5979], ["Ta", 0.5327, 0.5805, 0.7993], ["Ta", 0.8075, 0.7657, 0.6699], ["O", 0.9182, 0.5935, 0.5189], ["O", 0.5052, 0.4449, 0.8901], ["O", 0.6544, 0.5646, 0.8332], ["Ta", 0.5422, 0.4458, 0.9442], ["O", 0.9607, 0.5222, 0.6008], ["Ta", 0.4019, 0.5864, 0.5972], ["O", 0.424, 0.6789, 0.6385], ["O", 0.7259, 0.1343, 0.6817], ["O", 0.6412, 0.3077, 0.9308], ["Ta", 0.0419, 0.4901, 0.9386], ["O", 0.1283, 0.8542, 0.6386], ["O", 0.5774, 0.4102, 0.5182], ["Ta", 0.7372, 0.1905, 0.629], ["Ta", 0.2485, 0.4861, 0.7939], ["O", 0.3817, 0.9103, 0.6637], ["O", 0.0227, 0.6243, 0.9652], ["O", 0.1597, 0.9062, 0.7302], ["Ta", 0.5063, 0.2404, 0.5108], ["O", 0.9954, 0.535, 0.8887], ["Ta", 0.2221, 0.8949, 0.6776], ["La", 0.1503, 0.1337, 0.9053], ["La", 0.8274, 0.467, 0.6597], ["O", 0.3659, 0.8474, 0.7642], ["O", 0.97, 0.2662, 0.7736], ["O", 0.6957, 0.0312, 0.5339], ["O", 0.8643, 0.2138, 0.5045], ["O", 0.9336, 0.0295, 0.531], ["O", 0.337, 0.8684, 0.4862], ["O", 0.0655, 0.7189, 0.7511], ["O", 0.8621, 0.8727, 0.6379], ["O", 0.4268, 0.4005, 0.6946], ["O", 0.8755, 0.2784, 0.6378], ["Ta", 0.384, 0.0668, 0.6465], ["O", 0.6199, 0.7784, 0.9569], ["Ta", 0.92, 0.6802, 0.7553], ["O", 0.5696, 0.4191, 0.785], ["O", 0.4198, 0.03, 0.5937], ["O", 0.6362, 0.1101, 0.9782], ["O", 0.204, 0.4952, 0.9432], ["O", 0.6281, 0.2175, 0.4797], ["O", 0.1976, 0.4915, 0.8458], ["Ta", 0.8432, 0.9286, 0.7659], ["O", 0.2038, 0.3613, 0.7062], ["O", 0.1038, 0.1418, 0.9723], ["O", 0.3414, 0.1653, 0.9156], ["La", 0.997, 0.9322, 0.5938], ["O", 0.4395, 0.3609, 0.9773], ["O", 0.0759, 0.0984, 0.6139], ["O", 0.4803, 0.0833, 0.5188], ["O", 0.0384, 0.2204, 0.6863], ["O", 0.1547, 0.181, 0.7584], ["O", 0.8248, 0.425, 0.8523], ["O", 0.6623, 0.3283, 0.6316], ["O", 0.7381, 0.2527, 0.5675], ["O", 0.7473, 0.4885, 0.5746], ["O", 0.8508, 0.0943, 0.6012], ["Ta", 0.8548, 0.6079, 0.5719], ["O", 0.8299, 0.7734, 0.7891], ["O", 0.3763, 0.2945, 0.4893], ["O", 0.6248, 0.6726, 0.4874], ["Ta", 0.056, 0.325, 0.7284], ["Ta", 0.625, 0.3841, 0.5751], ["La", 0.663, 0.3605, 0.8488], ["Ta", 0.0078, 0.2896, 0.5108], ["O", 0.0538, 0.33, 0.9182], ["O", 0.9672, 0.4263, 0.7063], ["Ta", 0.4187, 0.0803, 0.8814], ["O", 0.2338, 0.9755, 0.9501], ["O", 0.831, 0.8705, 0.979], ["O", 0.6762, 0.4657, 0.7023], ["O", 0.4875, 0.6578, 0.5546], ["O", 0.1505, 0.3311, 0.6283], ["Ta", 0.8653, 0.0512, 0.8702], ["O", 0.0966, 0.4182, 0.5123], ["Ta", 0.1045, 0.8684, 0.8542], ["O", 0.8799, 0.8382, 0.7205], ["O", 0.8596, 0.6342, 0.7057], ["O", 0.3304, 0.3496, 0.782], ["O", 0.9894, 0.7812, 0.8472], ["La", 0.3329, 0.5635, 0.8931], ["O", 0.1, 0.1828, 0.4866], ["O", 0.6307, 0.0867, 0.6058], ["O", 0.5213, 0.2615, 0.5667], ["O", 0.4826, 0.9559, 0.8301], ["O", 0.0772, 0.8781, 0.5188], ["La", 0.479, 0.7629, 0.6985], ["O", 0.1178, 0.4236, 0.7752], ["O", 0.4474, 0.5691, 0.9528], ["La", 0.1358, 0.478, 0.5788], ["O", 0.9181, 0.3765, 0.4727], ["La", 0.8378, 0.6365, 0.8537], ["O", 0.5525, 0.1051, 0.7746], ["Ta", 0.5165, 0.8235, 0.8593], ["Ta", 0.6969, 0.1643, 0.9274], ["O", 0.3884, 0.1651, 0.8332], ["O", 0.6587, 0.8114, 0.8771], ["Ta", 0.2843, 0.2074, 0.7942], ["O", 0.2737, 0.9861, 0.8739], ["La", 0.003, 0.3818, 0.8421], ["O", 0.3075, 0.4735, 0.6266], ["O", 0.4038, 0.7402, 0.8821], ["O", 0.5203, 0.5869, 0.7425], ["O", 0.5807, 0.8591, 0.5861], ["Ta", 0.8117, 0.1192, 0.5462], ["O", 0.0071, 0.2809, 0.5677], ["O", 0.9212, 0.5696, 0.7924], ["O", 0.8432, 0.1792, 0.9443], ["O", 0.1945, 0.8071, 0.8132]]}, "definitions": "The barrier for holes is the channel's valence edge less the insulator's, and that for electrons is the insulator's conduction edge less the channel's. By our own rule, the glass's valence edge passes over one filled level for every 20 anions, which in oxides usually puts it 0.2 to 0.7 eV under the highest, and with nitrogen can put it further. Its conduction edge passes over up to as many empty levels that are spread over fewer than ten atoms.", "run_times": ["r²SCAN and HSE06 on the channel's crystal in our DFT code (8 atoms): 52 s on 16 vCPUs (AMD EPYC).", "melt, quench and vibrations of the glass with PET-MAD, 6 runs (99 atoms): 1,501 to 2,446 s each on 4 vCPUs (AMD EPYC).", "r²SCAN relaxation of the glass in our DFT code, 6 runs (99 atoms): 170 to 598 s each on 16 vCPUs (AMD EPYC, Intel Xeon).", "levels of the glass in our DFT code, once with HSE06 and twice with dielectric-dependent PBE0, 6 runs (99 atoms): 294 to 474 s each on 16 vCPUs (AMD EPYC, Intel Xeon).", "melt and quench of the insulator on the channel with PET-MAD, 10 runs (245 atoms): 553 to 1,244 s each on 16 vCPUs (AMD EPYC, Intel Xeon).", "r²SCAN relaxation of the stack in our DFT code, 10 runs (245 atoms): 449 to 1,393 s each on 16 vCPUs (AMD EPYC, Intel Xeon)."]}